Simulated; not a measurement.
{"material": "amorphous Si₃₇Al₃₃La₃₀ oxide", "family": "amorphous high-κ oxides", "design": {"base": "Al", "second": "Si", "second_percent": 37, "third": "La", "third_percent": 30, "fourth": null, "fourth_percent": 0, "nitrogen": 0}, "nominal_atomic_percent": {"Al": 12.29, "La": 11.17, "O": 62.76, "Si": 13.78}, "method": "One cell of this glass, which learned potentials quenched from the melt and DFT then relaxed. One cell's values scatter about the glass's. Springs kept the hot anions from pairing. So fast a quench leaves more disorder than a real glass has, and the composition may really crystallise or unmix. VASP then calculated the cells in r²SCAN+rVV10 at one k-point, without spin. A cell counts as relaxed if no force is over 0.15 eV/Å. A learned potential proposes how the ions follow a strain or a field, and directions in which it slides are pinned. That can leave one cell's modulus a fifth too high. The moduli are Voigt's averages, an upper bound. Neighbours are counted within 1.32 times the cation's usual distance to its three nearest anions, and their means are over the cations. The mean bond length averages each kind of bond's median. The formation energy is from the elements' crystals and molecules, whose runs had their own cutoff and k-meshes, with no correction. The electrons' responses are plain r²SCAN's. The spectrum is of independent electrons on a finer mesh, with the empty bands raised by HSE06's shift. Tauc's line is fitted where α is 30,000 to 200,000 per cm, and no gap is given where it ends well below the cells' lowest transitions. The index is at 633 nm, from ε∞ in a finite field, with that spectrum's dispersion.", "check_against_measurements": {"summary": "Against measurements on dense films and bulk glasses of oxides and oxynitrides, this method's mean error, and its root-mean-square error in a change, were: density 1% low and 5% (45 cases); Young's modulus 18% low and 21% (29 cases); index 1% high and 3% (34 cases); dielectric constant κ 3% low and 37% (76 cases); Tauc gap 13% low and 23% (31 cases, and 1 with no value). Over amorphous materials of all sorts, they were 1% high and 2% for 50 bond lengths, and 1% high and 13% for 53 coordination numbers. No formation energy or thermal conductivity was compared.", "properties": {"density": {"bar": "met", "least_change_taken_as_resolved": "12%"}, "Young's modulus": {"bar": "missed, with an error in a change of 21% (23% among films), against a bar of 11% and 64% for predicting no change", "least_change_taken_as_resolved": "26%"}, "refractive index": {"bar": "missed, with an error in a change of 4.1% among films, against a bar of 3.5% and 19% for predicting no change", "least_change_taken_as_resolved": "7%"}, "dielectric constant κ": {"bar": "missed, with an error in a change of 37% (45% among films), against a bar of 15% and 90% for predicting no change", "least_change_taken_as_resolved": "57%"}, "Tauc gap": {"bar": "missed, with an error in a change of 23%, against a bar of 9% and 39% for predicting no change", "least_change_taken_as_resolved": "26%"}, "mean bond length": {"bar": "missed, with an error in a change of 2.7% among films, against a bar of 2% and 22% for predicting no change", "least_change_taken_as_resolved": "4%"}, "mean coordination number": {"bar": "missed, with an error in a change of 13% (15% among films), against a bar of 10% and 69% for predicting no change", "least_change_taken_as_resolved": "17%"}}}, "known_limit": "In the comparison with measurements, five of nine films with much La or Zr had a calculated κ of 1.6 to 1.8 times the measured one, though two of LaLuO₃ had a third too little. So a rise in κ that comes from adding either may not be real.", "atoms_in_the_cell": {"Al": 13, "La": 11, "O": 64, "Si": 14}, "density_g_per_cm3": 4.021, "youngs_modulus_gpa": 90.711, "mean_coordination": 5.158, "mean_bond_length_angstrom": 2.072, "formation_energy_ev_per_atom": -3.28, "static_dielectric_constant": 12.24, "refractive_index": 1.745, "tauc_gap_ev": 6.406, "bulk_modulus_gpa": 66.072, "shear_modulus_gpa": 35.68, "electronic_dielectric_constant": 2.995, "hse06_gap_between_levels_at_gamma_ev": 5.838, "failures": [], "structure_from_the_learned_potential": {"cubic_cell_side_angstrom": 11.082, "positions_angstrom": {"Al": [[7.513, 7.256, 3.506], [6.828, 10.836, 7.12], [5.973, 9.568, 5.004], [2.018, 3.572, 1.964], [0.766, 7.196, 11.047], [8.276, 10.411, 3.789], [10.345, 6.055, 5.138], [7.926, 1.6, 9.572], [1.902, 10.409, 11.032], [4.752, 7.08, 4.707], [1.915, 0.548, 2.938], [8.683, 0.138, 0.667], [2.429, 2.764, 7.504]], "La": [[5.276, 1.337, 1.898], [0.459, 2.657, 10.076], [5.657, 5.764, 1.191], [9.821, 5.469, 1.968], [10.648, 10.308, 8.853], [5.732, 4.527, 8.267], [9.398, 2.584, 7.03], [5.254, 3.948, 4.408], [0.938, 2.799, 4.9], [8.048, 8.061, 10.616], [10.945, 9.057, 2.258]], "O": [[5.482, 3.69, 2.161], [2.277, 6.908, 5.974], [9.681, 1.566, 9.18], [0.396, 6.683, 3.916], [4.387, 8.329, 8.139], [9.702, 7.896, 8.828], [9.633, 4.184, 10.935], [10.974, 6.68, 6.911], [2.95, 1.515, 6.396], [2.659, 2.161, 2.757], [4.17, 8.272, 1.696], [0.315, 3.401, 1.432], [8.93, 6.634, 4.321], [7.625, 0.994, 3.276], [9.154, 3.044, 2.663], [4.82, 1.622, 4.401], [0.526, 6.188, 9.584], [3.244, 5.953, 8.21], [0.684, 2.764, 7.634], [1.41, 6.506, 1.501], [9.971, 10.029, 4.334], [8.793, 10.104, 2.012], [5.173, 10.978, 6.354], [2.56, 4.18, 6.359], [1.243, 0.465, 9.886], [2.582, 3.891, 0.361], [9.002, 10.154, 10.395], [0.57, 9.066, 6.051], [3.617, 10.029, 10.883], [0.198, 1.479, 3.075], [1.788, 8.175, 8.175], [7.708, 3.379, 9.184], [10.463, 4.37, 5.44], [7.43, 1.074, 7.987], [5.845, 8.083, 5.996], [4.907, 4.428, 10.368], [3.225, 7.469, 10.384], [7.461, 5.632, 10.46], [4.29, 1.887, 0.002], [7.443, 3.381, 4.704], [10.008, 1.303, 0.756], [4.448, 8.834, 4.253], [7.444, 10.515, 5.497], [0.934, 8.93, 10.822], [7.334, 1.107, 0.068], [5.189, 2.722, 6.731], [6.047, 6.332, 3.784], [9.501, 1.797, 4.943], [9.373, 5.209, 8.52], [7.089, 8.984, 3.669], [3.509, 10.679, 2.772], [10.168, 7.3, 0.665], [1.353, 11.059, 4.567], [6.477, 6.668, 8.149], [1.278, 10.758, 1.548], [5.725, 8.124, 10.83], [3.466, 6.37, 3.617], [10.674, 0.262, 6.666], [6.83, 9.348, 8.072], [4.589, 5.78, 6.014], [3.106, 3.09, 9.04], [1.75, 4.681, 3.28], [2.035, 8.374, 3.169], [7.766, 6.742, 1.827]], "Si": [[4.54, 1.394, 5.979], [10.414, 2.22, 1.98], [3.098, 5.651, 6.604], [3.176, 7.499, 8.768], [10.398, 6.493, 8.552], [8.345, 2.306, 3.948], [8.541, 4.619, 9.878], [1.153, 7.787, 6.728], [0.06, 10.509, 5.373], [1.877, 6.429, 3.123], [5.942, 8.071, 7.639], [3.769, 3.272, 10.526], [3.474, 9.08, 2.954], [4.242, 8.593, 0.092]]}}, "structure_relaxed_by_dft": {"cubic_cell_side_angstrom": 11.083, "positions_angstrom": {"Al": [[7.511, 7.264, 3.5], [6.831, 10.822, 7.131], [5.955, 9.572, 5.013], [2.02, 3.588, 1.96], [0.778, 7.207, 11.042], [8.267, 10.405, 3.806], [10.333, 6.056, 5.131], [7.919, 1.602, 9.576], [1.919, 10.429, 11.018], [4.741, 7.077, 4.696], [1.922, 0.56, 2.943], [8.679, 0.139, 0.672], [2.426, 2.753, 7.511]], "La": [[5.263, 1.352, 1.92], [0.442, 2.681, 10.075], [5.664, 5.777, 1.198], [9.835, 5.479, 1.945], [10.667, 10.306, 8.845], [5.695, 4.515, 8.282], [9.384, 2.578, 7.031], [5.34, 3.957, 4.447], [0.948, 2.816, 4.898], [8.041, 8.07, 10.592], [10.941, 9.112, 2.223]], "O": [[5.487, 3.697, 2.195], [2.264, 6.898, 5.963], [9.676, 1.575, 9.19], [0.375, 6.683, 3.902], [4.39, 8.314, 8.144], [9.706, 7.903, 8.817], [9.627, 4.173, 10.93], [10.97, 6.673, 6.91], [2.955, 1.511, 6.4], [2.663, 2.172, 2.748], [4.15, 8.277, 1.693], [0.317, 3.406, 1.433], [8.91, 6.622, 4.319], [7.634, 1.001, 3.309], [9.164, 3.048, 2.681], [4.829, 1.636, 4.4], [0.535, 6.197, 9.58], [3.23, 5.948, 8.207], [0.679, 2.774, 7.635], [1.415, 6.5, 1.488], [9.963, 10.031, 4.329], [8.767, 10.11, 2.02], [5.177, 10.968, 6.339], [2.571, 4.166, 6.362], [1.246, 0.488, 9.884], [2.568, 3.89, 0.348], [9.014, 10.155, 10.405], [0.548, 9.051, 6.035], [3.627, 10.029, 10.868], [0.212, 1.475, 3.067], [1.786, 8.184, 8.162], [7.7, 3.379, 9.166], [10.471, 4.373, 5.435], [7.438, 1.063, 7.991], [5.838, 8.072, 5.99], [4.922, 4.414, 10.405], [3.211, 7.461, 10.384], [7.466, 5.637, 10.47], [4.265, 1.876, 0.018], [7.508, 3.357, 4.79], [9.999, 1.304, 0.765], [4.436, 8.829, 4.254], [7.452, 10.498, 5.511], [0.948, 8.947, 10.819], [7.33, 1.105, 0.075], [5.209, 2.711, 6.733], [6.044, 6.334, 3.772], [9.565, 1.783, 4.944], [9.374, 5.208, 8.517], [7.073, 8.987, 3.672], [3.516, 10.687, 2.783], [10.177, 7.32, 0.656], [1.348, 11.053, 4.565], [6.473, 6.639, 8.138], [1.307, 10.778, 1.536], [5.714, 8.106, 10.835], [3.454, 6.376, 3.611], [10.668, 0.243, 6.681], [6.829, 9.33, 8.077], [4.583, 5.782, 6.003], [3.153, 3.105, 9.021], [1.73, 4.688, 3.282], [2.016, 8.379, 3.166], [7.77, 6.753, 1.82]], "Si": [[4.543, 1.389, 5.98], [10.422, 2.225, 1.983], [3.092, 5.646, 6.597], [3.166, 7.497, 8.765], [10.404, 6.496, 8.544], [8.386, 2.296, 3.974], [8.533, 4.619, 9.868], [1.144, 7.785, 6.719], [0.052, 10.505, 5.374], [1.864, 6.442, 3.116], [5.942, 8.05, 7.634], [3.766, 3.269, 10.531], [3.46, 9.084, 2.958], [4.23, 8.586, 0.086]]}}, "run_times": ["melt and quench on the learned potential PET-MAD-S 1.6, 2 runs (102 atoms): 4,262 to 7,501 s each on 4 vCPUs (AMD EPYC, Intel Xeon).", "r²SCAN+rVV10 relaxation in VASP, 6 runs (102 atoms): 333 to 1,631 s each on 16 vCPUs (AMD EPYC, Intel Xeon).", "r²SCAN response to a field in VASP, 4 runs (102 atoms): 1,569 to 2,797 s each on 16 vCPUs (AMD EPYC).", "r²SCAN+rVV10 force constants in VASP, 4 runs (102 atoms): 667 to 1,302 s each on 16 vCPUs (AMD EPYC, Intel Xeon).", "r²SCAN+rVV10 elastic constants in VASP, 6 runs (102 atoms): 897 to 2,466 s each on 16 vCPUs (AMD EPYC, Intel Xeon).", "HSE06 levels in VASP, 4 runs (102 atoms): 249 to 370 s each on 16 vCPUs (AMD EPYC, Intel Xeon).", "r²SCAN optical spectrum in VASP, 4 runs (102 atoms): 511 to 1,008 s each on 16 vCPUs (AMD EPYC, Intel Xeon).", "melt and quench on the learned potential PET-MAD-S 1.6 (with VASP's single points, to correct its pressure), 4 runs (102 atoms): 3,894 to 4,117 s each on 4 vCPUs (Intel Xeon).", "r²SCAN response to a field in VASP (again, by damped steps, as the Born charges had missed their sum rule) (102 atoms): 3,054 s on 16 vCPUs (AMD EPYC)."]}